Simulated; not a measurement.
{"formula": "Hf3NiPd3As4", "space_group": "Pm", "property": "plasma frequency and Fermi velocity", "method": {"name": "r²SCAN", "program": "The DFT code and BoltzTraP2 26.3.1", "known_error": "In our tests on 28 metals, its plasma frequencies missed the measured ones by 13% in the median and were mostly too high, most of all in the magnets Fe and FeSn, at 1.7 and 2.6 times the measured."}, "notes": ["BoltzTraP2 interpolated the bands from 2126 irreducible k-points. The sums over the Fermi surface are at 300 K, without spin–orbit coupling. The plasma frequency is Drude's, unscreened. All electrons are taken to have one mean free path λ, which isn't calculated. Correlations that make electrons heavier are left out."], "caution": "Some of these results are doubtful; see the notes after them.", "values": {"plasma_frequency_eV": 0.96, "rms_fermi_velocity_1e5_m_per_s": 2.92, "resistivity_times_mean_free_path_1e-16_ohm_m2": 165, "lowest_plasma_frequency_eV": 0.67, "highest_plasma_frequency_eV": 1.14, "resistivity_times_mean_free_path_along_best_axis_1e-16_ohm_m2": 105, "resistivity_times_mean_free_path_along_worst_axis_1e-16_ohm_m2": 340}, "structure": {"cell": {"a": 6.555, "b": 3.865, "c": 7.588, "beta": 89.95}, "sites": [["Hf", "1a", 0, 0, 0], ["Hf", "1a", 0.4948, 0, 0.1273], ["Hf", "1b", 0.575, 0.5, 0.5077], ["Ni", "1b", 0.6666, 0.5, 0.8751], ["Pd", "1a", 0.4121, 0, 0.757], ["Pd", "1a", 0.8849, 0, 0.3851], ["Pd", "1b", 0.1843, 0.5, 0.2586], ["As", "1a", 0.2883, 0, 0.4465], ["As", "1a", 0.8027, 0, 0.7053], ["As", "1b", 0.2776, 0.5, 0.9331], ["As", "1b", 0.779, 0.5, 0.1776]], "relaxed_in": "r²SCAN", "starting_structure": "a calculated one from the Open Quantum Materials Database"}, "ground_state": {"method": "r²SCAN", "program": "dft", "energy_above_hull_meV_per_atom": 13, "magnetic_order": "none"}, "notes_on_the_results": {"notes": ["The plasma frequency is 1.14 eV along b, 1.00 at 22° from [101] and 0.67 at 13° from [10−1], with a root mean square of 0.96. On their own k-mesh, these sums have 0.072 states per eV and atom at the Fermi level.", "The resistivity times λ is 105 × 10⁻¹⁶ Ω m² along b, 175 at 21° from [101] and 340 at 13° from [10−1], with a harmonic mean of 165.", "In this method it has few carriers, whose number rests on a slight overlap of the bands, so these figures are only rough."]}, "run_times": {"this_property": ["r²SCAN single point with band energies, 8 runs (11 atoms, 240 k-points): from 26 s (bands at 110 k-points) to 94 s (bands at 774 k-points) on 16 vCPUs (AMD EPYC), summing to 8.0 min.", "BoltzTraP2, band interpolation and Boltzmann transport, 4 runs (11 atoms, 4 bands): from 3 s (110 irreducible k-points) to 24 s (2,126 irreducible k-points) on 4 vCPUs (AMD EPYC), summing to 35 s.", "Together these used 2.2 vCPU-hours."]}}